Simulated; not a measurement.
{"formula": "Sc2SeS", "space_group": "P6_3/mmc", "property": "band gap", "method": {"name": "HSE06, without phonons or spin–orbit coupling", "program": "dft", "known_error": "In our tests HSE06 closed several narrow gaps, of up to 0.3 eV, and an optical one of 0.75 eV. A zero can also be false where the real crystal has a lower symmetry."}, "notes": ["The calculation keeps the crystal's symmetry, so it could miss a gap that needs orbitals or charges to order, or atoms to pair."], "caution": "The crystal's structure or ground state is in some doubt; see the notes after the results.", "structure": {"cell": {"a": 3.722, "c": 12.607}, "sites": [["Sc", "4f", "1/3", "2/3", 0.6101], ["Se", "2c", "1/3", "2/3", 0.25], ["S", "2a", 0, 0, 0]], "relaxed_in": "r²SCAN", "starting_structure": "a guess, made by putting other elements into another crystal's structure, and relaxing or resizing it with learned potentials"}, "values": {"band_gap_eV": 0.0}, "ground_state": {"method": "r²SCAN", "program": "dft", "energy_above_hull_meV_per_atom": 0, "band_gap_eV": 0.0, "magnetic_order": "none"}, "notes_on_the_results": {"notes": ["The remaining notes are on the crystal's structure and ground state.", "Learned potentials relaxed some other structures of this formula and put them higher, and DFT didn't calculate them, so one may still be lower."]}, "run_times": {"this_property": ["HSE06 single point with band energies (8 atoms, 147 k-points, bands at 8 k-points): 85 s on 16 vCPUs (AMD EPYC)."]}}